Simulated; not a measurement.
{"material": "amorphous SiO₂/largely crystalline HfO₂ with an oxide layer of 75% Sr and 25% Mo", "family": "dipole layers between amorphous silica and largely crystalline hafnia", "design": {"dopant": "Sr", "codopant": "Mo", "share": 25}, "added_cations_1e14_per_cm2": {"Mo": 1.81, "Sr": 5.44}, "method": "Learned potentials made this structure. NEP89 quenched the two films, and PET-MAD relaxed them, and then, with every mass set to 25 u, melted the middle of the stack at 5000 K, held it at 3200 K for 4.5 ps, cooled it to 1400 K in 9 ps and then to 100 K, and relaxed it. r²SCAN at 500 eV (PAW, Γ point, dipole correction) then relaxed it for up to 12 steps, towards 0.12 eV/Å. Atoms tagged 0 stayed where the potentials put them, and those tagged 2 moved as one body. The undoped stacks' and crystalline oxides' values were calculated beforehand in the DFT code, with the same PAW files. A threshold shift is the vacuum step of a blank, which is the same stack with a layer of HfO₂, less this stack's.", "check_against_measurements": "This method missed its check: for six elements, differences between mean shifts were 0.32 V off, where 0.25 was allowed and predicting no change gives 0.44. That supports a large change's direction, and not its size. The other quantities are unchecked. No measured shift was compared for Mo. Measured with Sr alone, in other stacks: the most negative of five caps of unknown dose (Kirsch et al., Applied Physics Letters, 2008), whose shifts were 0.25 to 0.6 V in size (Sivasubramani et al., VLSI Symposium 2007).", "limits": "There is no silicon channel, gate metal or fixed charge, and the layer was put at the interface by hand. The potentials have no explicit long-range electrostatics. PET-MAD's energies favour large dipoles more than r²SCAN's do, so it probably exaggerates differences between layers. The slab's free faces can set its gap. The melt's height is fixed by an assumed volume for each oxide, which the added thickness mostly repeats.", "note": "This is one small glass. Its step scatters from glass to glass by 0.6 to 1.2 V, depending on the layer, so only the mean of many is a prediction. A state's shares are as the DFT code divides it among the atoms, and another division would give other shares.", "zero_of_the_shifts": "The blank only adds HfO₂ to HfO₂, which should shift nothing, yet its vacuum step lies 0.26 ± 0.05 V from that of the stack with no layer, for an unknown cause. So the zero of these shifts is unsure by about that much, and those from the blank were mostly more negative than the measured ones.", "threshold_shift_of_all_cells_V": {"mean": -0.851, "standard_error": 0.081, "cells": 127, "mean_from_the_stack_with_no_layer": -0.588}, "r2SCAN": {"vacuum_step_hafnia_less_silica_eV": -1.361, "slab_gap_eV": 2.815, "highest_filled_state_shares": {"Si": 0.04, "O": 0.94, "Hf": 0.0, "Sr": 0.02, "Mo": 0.0}, "lowest_empty_state_shares": {"Si": 0.0, "O": 0.41, "Hf": 0.03, "Sr": 0.01, "Mo": 0.56}, "threshold_shift_V": -0.166, "largest_force_left_eV_per_angstrom": 0.15, "dopants": {"Mo": {"effective_coordination_number": 3.98, "oxygen_bond_angstrom": 1.783, "share_of_its_oxygens_on_Si": 0.0, "share_of_its_oxygens_on_Hf": 0.5}, "Sr": {"effective_coordination_number": 5.8, "oxygen_bond_angstrom": 2.54, "share_of_its_oxygens_on_Si": 0.44, "share_of_its_oxygens_on_Hf": 0.48}}, "Si_O_Si_bridges": 44, "oxygens_on_one_Si": 8, "O_O_bonds": 0}, "structure_from_the_learned_potentials": {"cell_angstrom": [10.5, 10.5, 30.0], "elements": "Si Si O O Si O Si O Si Si O O O O O O Si O O Si O O Si O O O O O Si O O O O Si O O Si Si O O Si O Si Si O O Si Si O O O O O O Si O O O O O O O Si O O Si O Si Si O O Si O O O Hf Hf O Hf Hf O Hf Hf O O O O O O Hf O O O O O O O O O Hf Hf O O O Hf Hf O O O Hf O O O O Hf O Hf O O Hf Hf O Hf Hf Hf Hf O O O O O Hf O Hf O O O O O Hf O O O Hf Sr Sr O O Sr O O O Sr O O Sr O Mo O O O Sr O Mo", "tags": "10101111000111100010000110110000000110011110001110101001110001100001000111221222111212212211122122212112111212222121112212112121112222112121112211111111111111111111", "positions_angstrom": [[9.403, 3.443, 13.851], [3.743, 7.962, 6.413], [10.321, 7.333, 13.037], [6.683, 7.696, 8.308], [9.388, 6.273, 12.376], [1.17, 7.675, 9.81], [7.203, 1.653, 12.571], [2.746, 5.639, 9.524], [7.82, 4.75, 7.466], [2.595, 2.684, 7.742], [5.491, 1.182, 6.579], [1.926, 0.448, 13.351], [7.246, 2.051, 16.88], [6.436, 0.739, 13.59], [6.235, 2.489, 11.6], [7.615, 5.301, 8.984], [2.109, 6.927, 8.722], [10.08, 1.79, 8.579], [6.22, 6.887, 10.688], [6.416, 6.373, 9.192], [4.412, 10.348, 8.541], [3.906, 3.559, 8.061], [4.159, 0.345, 7.005], [8.024, 2.836, 13.325], [8.176, 0.846, 11.504], [9.396, 4.462, 7.302], [3.632, 9.203, 11.01], [4.141, 1.202, 10.651], [6.806, 7.455, 6.696], [1.114, 6.364, 7.59], [6.284, 1.548, 9.076], [2.072, 2.208, 9.178], [2.573, 7.153, 5.561], [4.028, 4.717, 9.182], [5.128, 5.672, 8.529], [9.17, 3.643, 15.478], [10.031, 7.898, 9.83], [6.64, 1.864, 7.51], [7.368, 5.939, 6.44], [8.447, 3.757, 18.19], [0.562, 1.071, 12.777], [9.743, 4.76, 12.953], [8.88, 9.932, 11.78], [9.496, 8.738, 6.768], [3.752, 9.564, 6.113], [1.523, 3.654, 7.069], [3.486, 10.349, 9.927], [0.857, 1.272, 9.631], [4.687, 3.789, 10.326], [0.493, 5.216, 5.373], [7.759, 6.376, 12.702], [6.892, 3.44, 7.233], [9.987, 10.302, 12.943], [9.544, 8.254, 8.329], [1.056, 6.641, 5.998], [9.434, 6.648, 10.693], [9.848, 9.325, 10.606], [0.105, 2.343, 13.693], [3.296, 7.754, 7.977], [2.926, 1.389, 6.852], [8.011, 1.134, 7.113], [1.805, 10.401, 9.589], [7.975, 3.488, 16.599], [10.473, 7.84, 5.816], [5.292, 7.533, 6.08], [9.605, 1.288, 7.085], [10.063, 10.273, 6.703], [5.341, 2.256, 10.304], [0.107, 3.94, 6.365], [7.954, 8.522, 6.226], [10.096, 2.412, 5.976], [6.761, 7.546, 12.066], [8.659, 5.764, 20.301], [5.934, 2.137, 20.936], [2.016, 3.984, 22.81], [8.736, 0.483, 24.192], [9.739, 4.041, 20.456], [4.734, 7.489, 22.617], [3.489, 0.485, 24.202], [6.15, 2.234, 23.091], [2.75, 8.682, 17.286], [2.029, 9.12, 19.308], [1.902, 2.402, 19.079], [9.986, 3.987, 22.606], [3.388, 2.104, 20.469], [9.985, 0.486, 22.61], [4.785, 2.238, 24.568], [5.96, 9.309, 20.995], [4.735, 0.489, 22.614], [0.902, 5.735, 23.092], [3.034, 7.134, 19.578], [0.904, 0.47, 19.006], [0.571, 7.573, 18.957], [9.984, 7.486, 22.607], [2.015, 7.487, 22.812], [0.608, 2.249, 20.941], [10.033, 2.238, 24.566], [7.593, 9.236, 24.616], [7.592, 5.731, 24.621], [7.257, 2.128, 18.989], [6.15, 9.235, 23.094], [3.055, 4.352, 19.409], [8.501, 7.898, 18.458], [2.342, 2.235, 24.627], [9.773, 7.466, 20.486], [9.918, 0.517, 20.457], [2.451, 7.97, 14.608], [2.343, 9.236, 24.626], [0.66, 9.252, 20.946], [3.487, 7.485, 24.203], [7.264, 0.485, 22.8], [4.735, 3.992, 22.616], [2.015, 0.485, 22.813], [3.503, 0.005, 18.725], [0.902, 2.235, 23.095], [3.388, 9.272, 20.855], [7.234, 9.379, 19.349], [5.514, 5.726, 20.801], [10.034, 9.231, 24.566], [8.739, 7.482, 24.193], [1.663, 5.764, 18.986], [7.592, 2.233, 24.615], [4.544, 0.461, 20.475], [4.662, 7.615, 20.543], [0.901, 9.234, 23.095], [4.677, 9.561, 17.271], [7.265, 3.985, 22.801], [5.908, 0.436, 18.863], [8.648, 9.157, 20.759], [0.68, 5.755, 20.928], [7.262, 7.483, 22.808], [3.487, 3.985, 24.203], [10.034, 5.732, 24.563], [8.738, 3.982, 24.191], [5.72, 3.55, 18.796], [8.522, 0.419, 18.937], [4.784, 5.736, 24.578], [4.239, 0.26, 15.858], [2.342, 5.736, 24.623], [4.667, 3.804, 20.462], [8.202, 7.226, 15.686], [5.694, 8.025, 18.839], [4.786, 9.238, 24.572], [6.148, 5.733, 23.099], [6.177, 6.084, 14.625], [4.516, 10.044, 13.282], [0.546, 3.988, 18.915], [8.62, 2.37, 20.502], [1.601, 8.57, 12.287], [6.773, 4.527, 16.284], [7.708, 8.848, 11.923], [2.486, 2.291, 17.264], [6.928, 5.753, 18.494], [6.993, 9.502, 16.937], [0.483, 1.512, 11.19], [1.696, 0.328, 15.974], [1.972, 6.124, 17.023], [3.128, 7.03, 15.913], [5.583, 7.817, 13.085], [4.842, 7.723, 16.209], [9.921, 9.47, 16.267], [4.78, 2.687, 16.489], [3.814, 5.554, 15.209], [8.514, 8.572, 16.709]]}, "structure_after_r2SCAN": {"cell_angstrom": [10.5, 10.5, 30.0], "elements": "Si Si O O Si O Si O Si Si O O O O O O Si O O Si O O Si O O O O O Si O O O O Si O O Si Si O O Si O Si Si O O Si Si O O O O O O Si O O O O O O O Si O O Si O Si Si O O Si O O O Hf Hf O Hf Hf O Hf Hf O O O O O O Hf O O O O O O O O O Hf Hf O O O Hf Hf O O O Hf O O O O Hf O Hf O O Hf Hf O Hf Hf Hf Hf O O O O O Hf O Hf O O O O O Hf O O O Hf Sr Sr O O Sr O O O Sr O O Sr O Mo O O O Sr O Mo", "tags": "10101111000111100010000110110000000110011110001110101001110001100001000111221222111212212211122122212112111212222121112212112121112222112121112211111111111111111111", "positions_angstrom": [[9.654, 3.41, 13.723], [3.743, 7.962, 6.413], [10.359, 7.299, 12.951], [6.683, 7.696, 8.308], [9.506, 6.194, 12.26], [1.19, 7.717, 9.792], [7.222, 1.766, 12.623], [2.746, 5.64, 9.526], [7.82, 4.75, 7.466], [2.595, 2.684, 7.742], [5.491, 1.182, 6.579], [2.048, 0.291, 13.208], [7.82, 1.712, 16.619], [6.28, 1.139, 13.732], [6.352, 2.556, 11.527], [7.615, 5.301, 8.984], [2.109, 6.927, 8.722], [10.08, 1.79, 8.579], [6.255, 6.898, 10.688], [6.416, 6.373, 9.192], [4.412, 10.348, 8.541], [3.906, 3.559, 8.061], [4.159, 0.345, 7.005], [8.191, 2.883, 13.291], [8.088, 0.74, 11.687], [9.396, 4.462, 7.302], [3.702, 9.15, 10.947], [4.2, 1.178, 10.675], [6.806, 7.455, 6.696], [1.114, 6.364, 7.59], [6.284, 1.548, 9.076], [2.072, 2.208, 9.178], [2.573, 7.153, 5.561], [4.028, 4.717, 9.182], [5.128, 5.672, 8.529], [9.558, 3.607, 15.348], [10.048, 7.901, 9.814], [6.64, 1.864, 7.51], [7.368, 5.939, 6.44], [8.858, 3.458, 18.02], [0.679, 0.96, 12.714], [9.962, 4.691, 12.769], [8.9, 9.865, 11.868], [9.496, 8.738, 6.768], [3.752, 9.564, 6.113], [1.523, 3.654, 7.069], [3.514, 10.341, 9.923], [0.868, 1.248, 9.6], [4.671, 3.778, 10.33], [0.493, 5.216, 5.373], [7.876, 6.206, 12.566], [6.892, 3.44, 7.233], [10.059, 10.245, 12.956], [9.544, 8.254, 8.329], [1.056, 6.641, 5.998], [9.505, 6.59, 10.602], [9.777, 9.296, 10.612], [0.306, 2.281, 13.564], [3.296, 7.754, 7.977], [2.926, 1.389, 6.852], [8.011, 1.134, 7.113], [1.842, 10.392, 9.573], [8.386, 3.229, 16.428], [10.473, 7.84, 5.816], [5.292, 7.533, 6.08], [9.605, 1.288, 7.085], [10.063, 10.273, 6.703], [5.369, 2.264, 10.305], [0.107, 3.94, 6.365], [7.954, 8.522, 6.226], [10.096, 2.412, 5.976], [6.852, 7.416, 12.098], [9.089, 5.371, 20.051], [6.395, 1.718, 20.639], [2.48, 3.569, 22.496], [9.2, 0.068, 23.878], [10.179, 3.641, 20.12], [5.198, 7.074, 22.303], [3.953, 0.07, 23.888], [6.614, 1.82, 22.778], [3.074, 8.276, 17.031], [2.464, 8.698, 19.038], [2.377, 2.023, 18.747], [10.451, 3.572, 22.292], [3.852, 1.677, 20.134], [10.45, 0.071, 22.296], [5.249, 1.823, 24.254], [6.428, 8.895, 20.68], [5.199, 0.074, 22.3], [1.367, 5.32, 22.778], [3.472, 6.712, 19.271], [1.364, 0.056, 18.682], [0.996, 7.156, 18.669], [10.448, 7.071, 22.293], [2.479, 7.072, 22.498], [1.075, 1.843, 20.617], [10.497, 1.823, 24.252], [8.057, 8.821, 24.302], [8.056, 5.316, 24.307], [7.706, 1.73, 18.738], [6.614, 8.82, 22.78], [3.488, 3.947, 19.098], [8.9, 7.463, 18.112], [2.806, 1.82, 24.313], [10.209, 7.048, 20.196], [10.39, 0.119, 20.14], [2.685, 7.856, 14.427], [2.808, 8.821, 24.312], [1.105, 8.846, 20.65], [3.952, 7.07, 23.89], [7.729, 0.07, 22.486], [5.199, 3.578, 22.302], [2.479, 0.07, 22.5], [3.986, -0.475, 18.448], [1.366, 1.82, 22.782], [3.835, 8.854, 20.589], [7.694, 8.984, 19.027], [5.937, 5.319, 20.485], [10.498, 8.816, 24.252], [9.203, 7.066, 23.879], [2.093, 5.358, 18.667], [8.056, 1.818, 24.301], [5.014, 0.041, 20.169], [5.086, 7.213, 20.247], [1.365, 8.819, 22.781], [5.046, 8.991, 17.004], [7.729, 3.57, 22.488], [6.386, 0.048, 18.563], [9.095, 8.737, 20.436], [1.128, 5.326, 20.603], [7.726, 7.068, 22.494], [3.952, 3.57, 23.889], [10.498, 5.317, 24.249], [9.202, 3.567, 23.877], [6.161, 3.12, 18.523], [8.982, 0.019, 18.64], [5.249, 5.321, 24.264], [4.613, -0.33, 15.572], [2.806, 5.321, 24.309], [5.098, 3.383, 20.146], [8.469, 6.738, 15.356], [6.105, 7.642, 18.538], [5.251, 8.823, 24.258], [6.612, 5.318, 22.785], [6.344, 5.572, 14.399], [4.762, 9.89, 13.096], [0.987, 3.578, 18.573], [9.086, 1.953, 20.226], [1.718, 8.448, 12.245], [7.095, 4.155, 16.114], [7.736, 8.778, 12.094], [2.992, 1.824, 16.961], [7.286, 5.381, 18.265], [7.356, 9.058, 16.578], [0.464, 1.424, 11.148], [2.049, -0.174, 15.818], [2.294, 5.698, 16.668], [3.356, 6.659, 15.54], [5.704, 7.6, 13.162], [5.091, 7.099, 16.034], [10.275, 8.958, 15.898], [5.377, 1.984, 15.974], [3.886, 5.33, 14.543], [8.855, 8.088, 16.351]]}, "run_times": ["melt and quench of 2 cells with the learned potential PET-MAD, 64 runs (164 atoms): 2,013 to 4,847 s each on 4 vCPUs (AMD EPYC, Intel Xeon).", "r²SCAN relaxation, 128 runs (164 atoms): 104 to 1,006 s each on 16 vCPUs (AMD EPYC, Intel Xeon).", "HSE06 single point, 4 runs (164 atoms): 482 to 941 s each on 16 vCPUs (AMD EPYC, Intel Xeon)."]}